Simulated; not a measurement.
{"formula": "TlCaCrCl6", "space_group": "P-31c", "property": "relaxed structure and formation energy", "method": {"name": "r²SCAN+U+rVV10 (U = 1 eV on Cr)", "program": "our DFT code", "known_error": "On oxides and halides with a U in our tests, it missed measured formation enthalpies by 0.03 eV per atom and volumes by 2% on average. Its competing phases and elements may have used any of our builds. Put on one zero, their energies agreed within 0.13 meV per atom in nine of ten, but about one magnetic run in fifty ended in another state."}, "notes": ["A learned potential took the relaxation's first steps, and DFT finished it. No distortion of lower symmetry was looked for, except any that an order of spins or orbitals brings, so the crystal may be unstable against one.", "The values with spin–orbit coupling rest on a further run, with no atom moved and the spins started along c. All the others leave it out. In our tests on six compounds, our DFT code and VASP differed by 0.01 eV per atom on average in the coupling's effect on the formation energy.", "The hull is built from a list of measured and predicted phases of these elements, in the same method. Most of those were relaxed by a learned potential and then loosely by DFT, which in a few left the potential's cell as it was.", "The energies of the metals with a U, and of O₂, F₂ and Cl₂, each have a shift that is fitted to measured formation enthalpies.", "The formation energy is relative to hcp Tl, fcc Ca, Cr's fitted energy and Cl₂'s fitted energy.", "Our list of phases has no other structure of this formula, so none was compared.", "Its gap is called direct or indirect in the zone of the magnetic cell, which is twice as large as the crystal's primitive cell and folds its bands.", "In our tests on five chlorides and bromides, the gap in r²SCAN with a U was up to 1.5 eV too narrow.", "r²SCAN+U+rVV10 can choose the wrong magnetic order, or give one to a crystal that really has none."], "caution": "Some of these results are doubtful; see the notes after them.", "structure": {"cell": {"a": 6.702, "c": 13.169}, "sites": [["Tl", "2b", 0, 0, 0], ["Ca", "2c", "1/3", "2/3", 0.25], ["Cr", "2d", "2/3", "1/3", 0.25], ["Cl", "12i", 0.0398, 0.3892, 0.6443]], "relaxed_in": "r²SCAN+U+rVV10 (U = 1 eV on Cr)", "before_relaxation": {"source": "a calculated one from the Alexandria database", "space_group": "P-31c", "cell": {"a": 6.77, "c": 13.712}, "sites": [["Tl", "2b", 0, 0, 0], ["Ca", "2c", "1/3", "2/3", 0.25], ["Cr", "2d", "2/3", "1/3", 0.25], ["Cl", "12i", 0.0416, 0.3905, 0.6484]]}}, "values": {"formation_energy_eV_per_atom": -1.775, "energy_above_hull_meV_per_atom": 49, "band_gap_eV": 2.26, "gap_is_direct": false, "least_direct_gap_eV": 2.28, "density_g_per_cm3": 3.3, "volume_Å3_per_atom": 28.45, "magnetic_order": "antiferromagnetic", "kind_of_order_is_decided_in_this_method": false, "net_moment_μB_per_formula_unit": 0.0, "formation_energy_with_spin_orbit_eV_per_atom": -1.754, "band_gap_with_spin_orbit_eV": 2.23, "dimensions_of_bonding": 3, "is_polar": false, "nearest_neighbours_Å": {"Cr–Cl": 2.37, "Ca–Cl": 2.72, "Tl–Cl": 3.13}, "neighbours": {"Tl": "6 Cl at 3.13 Å [TlCl₆ octahedron, angles 87 to 93°]", "Ca": "6 Cl at 2.72 Å [CaCl₆ octahedron, angles 74 to 96°]", "Cr": "6 Cl at 2.37 Å [CrCl₆ octahedron, angles 88 to 94°]", "Cl": "1 Cr at 2.37 Å, 1 Ca at 2.72 Å and 1 Tl at 3.13 Å"}, "shortest_distances_of_other_pairs_Å": {"Ca–Cr": 3.87}, "lowest_mixture_of_other_formulas": [{"formula": "Tl3Cr2Cl9", "space_group": "P6_3/mmc", "share_of_atoms": 0.518, "formation_energy_eV_per_atom": -1.353, "structure_is_from": "Alexandria"}, {"formula": "CaCl2", "space_group": "Pbca", "share_of_atoms": 0.333, "formation_energy_eV_per_atom": -2.734, "structure_is_by_analogy": true}, {"formula": "CrCl3", "space_group": "R-3", "share_of_atoms": 0.148, "formation_energy_eV_per_atom": -1.428, "structure_is_from": "the Materials Project"}], "energy_above_that_mixture_meV_per_atom": 49}, "notes_on_the_results": {"notes": ["The lowest orders that were compared lie within 1 meV per magnetic atom of each other, so in this method the crystal would order only below about 10 K, if at all, unless other pairs of spins couple more strongly.", "Through its 6 Cl, Tl shares corners with 6 Ca and 6 Cr. Through its 6 Cl, Ca shares edges with 3 Cr, and corners with 6 Tl. Through its 6 Cl, Cr shares edges with 3 Ca, and corners with 6 Tl.", "The CaCl₂ in the mixture lies 10 meV per atom below a measured form, which is in space group Pnnm (COD 1011280).", "The magnetic order is undecided, since the lowest states are too close to rank with confidence.", "Occupations of the d shells' natural orbitals, out of 1 for each spin, with U = 1 eV on Cr: Cr, majority 0.98 × 3, 0.37 × 2 and minority 0.25 × 2, 0.08 × 3."]}, "run_times": {"relaxation_and_ground_state": ["The learned potential PET-OMat, first guess at the structure, which DFT may not use (18 atoms): 10 s on 4 vCPUs (AMD EPYC).", "Our DFT code, r²SCAN+U+rVV10 single point, 3 runs (18 atoms, 32 k-points, spin-polarised): from 25 s (light settings) to 34 s on 4 vCPUs (Intel Xeon), summing to 86 s.", "Our DFT code, r²SCAN+U+rVV10 single point, 4 runs (36 atoms, 16 k-points, spin-polarised, light settings): 16 to 32 s each on 16 vCPUs, summing to 92 s.", "Our DFT code, r²SCAN+U+rVV10 relaxation, 4 runs (spin-polarised): from 12 s (18 atoms, 108 k-points, 2 steps) to 63 s (36 atoms, 54 k-points, 2 steps) on 16 vCPUs, summing to 2.0 min.", "Our DFT code, r²SCAN+U+rVV10 single point (18 atoms, 32 k-points, light settings): 40 s on 4 vCPUs (Intel Xeon).", "Our DFT code, r²SCAN+U+rVV10 single point with band energies, 5 runs (36 atoms, spin-polarised): from 21 s (12 k-points, bands at 14 k-points) to 2.2 min (54 k-points, bands at 57 k-points) on 16 vCPUs, summing to 6.8 min.", "Our DFT code, r²SCAN+U+rVV10+SOC single point with band energies (36 atoms, 12 k-points, bands at 14 k-points): 91 s on 16 vCPUs (AMD EPYC).", "Together these used 3.3 vCPU-hours."]}}